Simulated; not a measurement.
{"formula": "CrNiAs", "space_group": "P-62m", "property": "optical response and colour of a metal", "method": {"name": "r²SCAN", "program": "dft", "known_error": "In our tests on 21 metals, its reflectance near 633 nm missed the measured one by 4 percentage points in the median, but by 19 to 28 in copper, TiN and AuAl₂, and in an earlier test by 38 in VN."}, "notes": ["The spectrum is that of independent particles, without local fields or spin–orbit coupling. The free electrons' damping isn't calculated, but taken as 0.1 eV. The transitions between bands are smeared by 0.1 eV, and their lifetimes, which would smooth peaks and dips, are left out.", "A reflectance is a flat surface's at normal incidence, and the colour is that of its mirror reflection in daylight. They and ε are means over polarisations. The film is free-standing and has that mean ε, and the sunlight is AM1.5G. The sphere is far smaller than the wavelength, and a value for a range is a mean over photon energy.", "These are the figures of the magnetic order that is given, and can change much with that order. The plasma energy and colour can be far off if the moments are false.", "The lowest plasmon is taken as the first energy at which ε₁ rises through zero with an ε₂ under 2, or under 5 if that zero is sharp. The strongest peak of energy loss can lie far higher. Over 8 eV ε₁ often grazes zero, so the plasmon can be many eV wide, and another zero could have counted. Its energy hasn't been tested against measurement.", "The remaining notes are on the crystal's structure and ground state.", "r²SCAN can give a metal moments that are too large, or that the real one lacks, and can choose the wrong order.", "r²SCAN's large moments on Cr made several metals' volumes over 5% too large in our tests."], "structure": {"cell": {"a": 6.203, "c": 3.639}, "sites": [["Cr", "3f", 0.4064, 0, 0], ["Ni", "3g", 0.746, 0, 0.5], ["As", "1a", 0, 0, 0], ["As", "2d", "1/3", "2/3", 0.5]], "relaxed_in": "r²SCAN", "starting_structure": "a measured one from the Crystallography Open Database"}, "values": {"unscreened_plasma_energy_of_free_electrons_eV": 2.18, "polarisation_of_plasmon_and_onset": "none, as they are those of the mean ε", "lowest_plasmon_eV": 20.83, "interband_onset_eV": null, "reflectance_percent": {"450 nm": 42, "550 nm": 47, "633 nm": 49, "650 nm": 49}, "permittivity_at_633_nm": {"ε1": 5.3, "ε2": 19}, "interband_ε2": {"0.5 eV": 31, "0.75 eV": 30, "1 eV": 29, "1.25 eV": 25, "1.5 eV": 23, "2 eV": 19, "3 eV": 12, "5 eV": 8.4}, "colour_CIELAB": {"L*": 74, "a*": 1, "b*": 6, "C*": 6}, "sunlight_absorbed_by_an_opaque_piece_percent": 50, "daylight_through_a_10_nm_film_percent": 28, "width_of_hyperbolic_range_eV": 0.0, "absorption_of_a_small_sphere_in_water_um2_per_um3": {"400 to 700 nm": 15, "700 to 1350 nm": 5.0}, "mean_interband_ε2_from_800_to_2500_nm": 27}, "ground_state": {"method": "r²SCAN", "program": "dft", "energy_above_hull_meV_per_atom": 0, "magnetic_order": "ferromagnetic"}, "notes_on_the_results": {"notes": ["The mean ε₁ first rises through zero at 0.28 eV, but with an ε₂ of 42 that is too damped to count as a plasmon. The lowest zero that is sharp, or has little loss, is the plasmon at 20.83 eV.", "Up to 8 eV, the mean ε₂ of the transitions between bands has local peaks of 32 at 0.5 eV and 10 at 5.8 eV. It is already over 1 at 0.3 eV, the lowest energy that is looked at, so no onset is given. A clear window, in which it stays under 1 just above the plasmon, is looked for only where the plasmon lies under 5 eV.", "The absorption of a small sphere of it in water has no strong, clear peak between 0.5 and 5 eV, but rises to 38 μm² per μm³ by 5 eV. The sphere's plasmon needs ε₁ near −3.5 and a small ε₂.", "From 6.68 eV to 7.36 eV, ε₁ is negative for one polarisation and positive for another, and that is the widest of several such stretches. But to count as hyperbolic it has to be larger in size than ε₂ in both, and no such range is 0.05 eV wide. Within that stretch it comes nearest at 7.25 eV, where ε is 0.44 + 6.4i across c and −0.42 + 5.7i along c."]}, "run_times": {"this_property": ["r²SCAN single point with independent-particle optics (9 atoms, 896 k-points, 69 empty bands, spin-polarised): 48 min on 4 vCPUs (AMD EPYC)."]}}